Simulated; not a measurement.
{"formula": "K2BaPu3O12", "space_group": "P-1", "property": "Bader charges", "method": {"name": "r²SCAN+U (U = 1 eV on Pu), with Bader's analysis of the density", "program": "our DFT code", "known_error": "In our tests on over 100 crystals, our DFT code's and VASP's mean charges of an element differed by 0.01 e in the median, and by about 0.3 e at most, in perchlorates, where our DFT code's match a calculation with all the electrons."}, "notes": ["Sites are numbered by element in the order of the structure's list, and are given only where an element's atoms differ by 0.05 e or more.", "A Bader charge is not an oxidation state: in a salt it's usually smaller, and in an alloy it also counts how the atoms share the space.", "Our own script averages the atoms' charges, and gives any maximum of the density on a bond between two like atoms of a non-metal or metalloid to those atoms.", "The values leave out spin–orbit coupling.", "The remaining notes are on the crystal's structure and ground state.", "The crystal's structure is within 0.1 Å of space group C2/m.", "With spin–orbit coupling a gap in r²SCAN+U is usually too narrow, so it needn't be nearer the real one than the gap without.", "r²SCAN+U can choose the wrong magnetic order, or give one to a crystal that really has none.", "With a U, an order of the f orbitals can distort a crystal far more than it really does."], "caution": "The crystal's structure or ground state is in some doubt; see the notes after the results.", "structure": {"cell": {"a": 7.208, "b": 7.227, "c": 7.56, "alpha": 65.09, "beta": 65, "gamma": 68.22}, "sites": [["K", "2i", 0.4165, 0.417, 0.3316], ["Ba", "1a", 0, 0, 0], ["Pu", "1b", 0, 0, 0.5], ["Pu", "1c", 0, 0.5, 0], ["Pu", "1d", 0.5, 0, 0], ["O", "2i", 0.1179, 0.7359, 0.7414], ["O", "2i", 0.1353, 0.1459, 0.526], ["O", "2i", 0.1346, 0.5496, 0.1268], ["O", "2i", 0.2653, 0.2711, 0.8964], ["O", "2i", 0.268, 0.8808, 0.2487], ["O", "2i", 0.4546, 0.8729, 0.8637]], "relaxed_in": "r²SCAN+U (U = 1 eV on Pu)", "starting_structure": "a calculated one from the Alexandria database"}, "values": {"mean_charges_e": {"K": 0.91, "Ba": 1.65, "Pu": 2.76, "O": -0.98}, "charges_of_unlike_sites_e": {"O1": -1.08, "O2": -0.87, "O3": -0.89, "O4": -1.07, "O5": -1.07, "O6": -0.89}, "mean_basin_volumes_Å3": {"K": 22.4, "Ba": 23.1, "Pu": 13.5, "O": 16.6}}, "ground_state": {"method": "r²SCAN+U", "program": "our DFT code", "energy_above_hull_meV_per_atom": 67, "magnetic_order": "ferrimagnetic", "kind_of_order_is_decided_in_this_method": false}, "notes_on_the_results": {"notes": ["The basins leave out 2% of the cell, where the density is under 0.001 electrons per bohr³.", "The remaining notes are on the crystal's structure and ground state.", "The crystal's relaxation began in space group R-3m with 18 atoms in the primitive cell, and didn't keep that symmetry.", "The ground state's moments on plutonium are the spins alone, without the orbital moments that spin–orbit coupling brings. The real moments on plutonium, and their order, may be quite different, or they may vanish.", "The magnetic order is undecided, since the lowest states are too close to rank with confidence."]}, "run_times": {"this_property": ["Our DFT code, r²SCAN+U single point with Bader charges (18 atoms, 144 k-points, spin-polarised): 54 s on 16 vCPUs (Intel Xeon)."]}}